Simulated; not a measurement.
{"formula": "Y2MgTe4", "space_group": "Fd-3m", "property": "relaxed structure and formation energy", "method": {"name": "r²SCAN+rVV10", "program": "dft", "known_error": "On compounds with a large volume per atom in our tests, it missed measured formation enthalpies by 0.06 eV per atom and volumes by 1.7% on average. Its competing phases and elements may have used any of our builds. Put on one zero, their energies agreed within 0.13 meV per atom in nine of ten, but about one magnetic run in fifty ended in another state."}, "notes": ["A learned potential took the relaxation's first steps, and DFT finished it. No distortion of lower symmetry was looked for, except any that an order of spins or orbitals brings, so the crystal may be unstable against one.", "The values with spin–orbit coupling rest on a further run, with no atom moved. All the others leave it out.", "The hull is built from a list of measured and predicted phases of these elements, in the same method. Most of those were relaxed by a learned potential and then loosely by DFT, which in a few left the potential's cell as it was.", "In our tests the cohesive energies of 22 transition metals missed by 0.4 eV per atom on average, and a compound carries its elements' errors in proportion.", "The formation energy is relative to hcp Y (ferromagnetic in r²SCAN+rVV10, unlike the real metal; the moments lower that metal by about 40 meV per Y atom), hcp Mg and trigonal Te.", "Without spin–orbit coupling, a narrow gap in r²SCAN+rVV10 of a compound of Sb, Te, Hg or Tl can be too wide as well as too narrow.", "With spin–orbit coupling a gap in r²SCAN+rVV10 is usually too narrow, so it needn't be nearer the real one than the gap without."], "structure": {"origin_choice": 2, "cell": {"a": 12.484}, "sites": [["Y", "16c", 0, 0, 0], ["Mg", "8b", 0.375, 0.375, 0.375], ["Te", "32e", 0.246, 0.246, 0.246]], "relaxed_in": "r²SCAN+rVV10", "before_relaxation": {"source": "a calculated one, made by putting other elements into a structure from the Materials Project or the Crystallography Open Database and relaxing it with the learned potential PET-OMat", "space_group": "Fd-3m", "origin_choice": 2, "cell": {"a": 12.576}, "sites": [["Y", "16c", 0, 0, 0], ["Mg", "8b", 0.375, 0.375, 0.375], ["Te", "32e", 0.2455, 0.2455, 0.2455]]}}, "values": {"formation_energy_eV_per_atom": -1.485, "energy_above_hull_meV_per_atom": 12, "cohesive_energy_eV_per_atom": 4.42, "band_gap_eV": 1.01, "gap_is_direct": true, "least_direct_gap_eV": 1.01, "density_g_per_cm3": 4.86, "volume_Å3_per_atom": 34.74, "magnetic_order": "none", "formation_energy_with_spin_orbit_eV_per_atom": -1.476, "band_gap_with_spin_orbit_eV": 0.73, "least_direct_gap_with_spin_orbit_eV": 0.73, "dimensions_of_bonding": 3, "is_polar": false, "nearest_neighbours_Å": {"Mg–Te": 2.79, "Y–Te": 3.07}, "neighbours": {"Y": "6 Te at 3.07 Å [YTe₆ octahedron]", "Mg": "4 Te at 2.79 Å [MgTe₄ tetrahedron]", "Te": "1 Mg at 2.79 Å and 3 Y at 3.07 Å"}, "lowest_mixture_of_other_formulas": [{"formula": "Y2Te3", "space_group": "Fddd", "share_of_atoms": 0.714, "formation_energy_eV_per_atom": -1.685, "structure_is_from": "the Materials Project"}, {"formula": "MgTe", "space_group": "P6_3mc", "share_of_atoms": 0.286, "formation_energy_eV_per_atom": -1.029, "structure_is_from": "the Materials Project"}], "energy_above_that_mixture_meV_per_atom": 12}, "notes_on_the_results": {"notes": ["Through its 6 Te, Y shares edges with 6 Y, and corners with 6 Mg. Through its 4 Te, Mg shares corners with 12 Y.", "Learned potentials relaxed some other structures of this formula and put them higher, and DFT didn't calculate them. The nearest is in space group Pnma, and is estimated to lie about 120 meV per atom higher.", "The relaxed crystal is itself among the listed phases, one built by analogy.", "No moments survive from a start with parallel spins.", "The band gap is direct, at Γ."]}, "run_times": {"relaxation_and_ground_state": ["The learned potential PET-MAD, first guess at the structure, which DFT may not use (14 atoms): 11 s on 4 vCPUs (AMD EPYC).", "r²SCAN+rVV10 single point, 3 runs (14 atoms): from 7 s (16 k-points) to 17 s (3×3×3 k-mesh, spin-polarised) on 4 vCPUs (AMD EPYC), summing to 35 s.", "r²SCAN+rVV10 relaxation (14 atoms, 3×3×3 k-mesh, 4 steps): 16 s on 4 vCPUs (AMD EPYC).", "r²SCAN+rVV10 single point with band energies (14 atoms, 3×3×3 k-mesh, bands at 22 k-points): 7 s on 16 vCPUs (AMD EPYC).", "r²SCAN+rVV10 single point with band energies (14 atoms, 3×3×3 k-mesh, bands at 2 k-points): 12 s on 4 vCPUs (AMD EPYC).", "r²SCAN+rVV10+SOC single point with band energies, 2 runs (14 atoms, 16 k-points): 12 s (with a search for the band edges over many further k-points) and 14 s (bands at 7 k-points) on 16 vCPUs (AMD EPYC).", "Together these used 14 vCPU-minutes."]}}